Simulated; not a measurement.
{"series": "A molecule parts over two of the surface's atoms (the proton's relay: none; the surface: TiN(111), with a full layer of O in the places of the next N, and H on one O in three; the atoms to which its halves are drawn: Ti and OH)", "what_changes": "the etchant", "about": "These values are gathered from the members' own records, and the series may have further members that aren't given here. A pair of members is compared in the methods that have both. The methods disagree on it if two put it in opposite orders, each by more than any stated margin, and it's otherwise too close to tell if one is within that margin. Signs are counted likewise. A percentage is null where the mean size is within the margin. Agreement between methods doesn't show that they're right.", "quantities": [{"quantity": "the barrier from the lowest earlier minimum on the surface to the saddle, in eV", "methods_and_checks": ["Plane-wave PAW DFT on slabs in the DFT code, with no zero-point terms. A learned potential proposed the structures, r²SCAN+rVV10 converged them, and any other method is a single point on those. This sort of step hasn't been checked against measurements. Where 17 saddles from the same search were set against experiments, mostly for small molecules on silicon and metals, r²SCAN+rVV10's energy from the gas was off by 0.38 eV on average (70% of their mean size), and too low in 16. In a related check of 14 measured bonds of H, O, Cl and I atoms to metals, r²SCAN+rVV10 overbound by a mean 12% (28% in the four with a halogen), where RPBE erred by 5%. RPBE has no dispersion term, so can put a state that dispersion binds, as it does a large adsorbed molecule, far too high. The methods' agreement is therefore also counted without it."], "members": [{"member": "HBr", "note": "No path was found."}, {"member": "HCl", "note": "Its own record lists a doubt. Its path also pulls a cation from its site.", "r²SCAN+rVV10": 2.3, "rev-vdW-DF2": 2.26, "RPBE": 2.14}, {"member": "HF", "note": "Its own record lists a doubt.", "r²SCAN+rVV10": 1.87, "rev-vdW-DF2": 1.91, "RPBE": 1.98}], "agreement": {"margin": 0.03, "all methods but RPBE": {"on_each_member's_sign": {"agree": 2, "disagree": 0}, "on_each_pair's_order": {"agree": 1, "disagree": 0}}, "all methods": {"on_each_member's_sign": {"agree": 2, "disagree": 0}, "on_each_pair's_order": {"agree": 1, "disagree": 0}}, "rev-vdW-DF2 against r²SCAN+rVV10": {"on_each_member's_sign": {"agree": 2, "disagree": 0}, "on_each_pair's_order": {"agree": 1, "disagree": 0}, "mean_difference": 0.0, "mean_absolute_difference_as_percent_of_the_mean_size": 1.9, "mean_absolute_difference_in_changes_between_members_as_percent_of_their_mean_size": 18.6}, "RPBE against r²SCAN+rVV10": {"on_each_member's_sign": {"agree": 2, "disagree": 0}, "on_each_pair's_order": {"agree": 1, "disagree": 0}, "mean_difference": -0.025, "mean_absolute_difference_as_percent_of_the_mean_size": 6.5, "mean_absolute_difference_in_changes_between_members_as_percent_of_their_mean_size": 62.8}}}, {"quantity": "the largest rise on the whole way from the reactants to the products, any desorption included, in eV", "methods_and_checks": ["Plane-wave PAW DFT on slabs in the DFT code, with no zero-point terms. A learned potential proposed the structures, r²SCAN+rVV10 converged them, and any other method is a single point on those. This sort of step hasn't been checked against measurements. Where 17 saddles from the same search were set against experiments, mostly for small molecules on silicon and metals, r²SCAN+rVV10's energy from the gas was off by 0.38 eV on average (70% of their mean size), and too low in 16. In a related check of 14 measured bonds of H, O, Cl and I atoms to metals, r²SCAN+rVV10 overbound by a mean 12% (28% in the four with a halogen), where RPBE erred by 5%. RPBE has no dispersion term, so can put a state that dispersion binds, as it does a large adsorbed molecule, far too high. The methods' agreement is therefore also counted without it."], "members": [{"member": "HBr", "note": "No path was found."}, {"member": "HCl", "note": "Its own record lists a doubt. Its path also pulls a cation from its site. In r²SCAN+rVV10 its surface after the step lies 2.12 eV above the lowest product found, so a better way to the gas may need up to that much less.", "r²SCAN+rVV10": 2.76, "rev-vdW-DF2": 2.61, "RPBE": 2.14}, {"member": "HF", "note": "Its own record lists a doubt.", "r²SCAN+rVV10": 1.87, "rev-vdW-DF2": 1.91, "RPBE": 1.98}], "agreement": {"margin": 0.03, "all methods but RPBE": {"on_each_member's_sign": {"agree": 2, "disagree": 0}, "on_each_pair's_order": {"agree": 1, "disagree": 0}}, "all methods": {"on_each_member's_sign": {"agree": 2, "disagree": 0}, "on_each_pair's_order": {"agree": 1, "disagree": 0}}, "rev-vdW-DF2 against r²SCAN+rVV10": {"on_each_member's_sign": {"agree": 2, "disagree": 0}, "on_each_pair's_order": {"agree": 1, "disagree": 0}, "mean_difference": -0.055, "mean_absolute_difference_as_percent_of_the_mean_size": 4.1, "mean_absolute_difference_in_changes_between_members_as_percent_of_their_mean_size": 21.3}, "RPBE against r²SCAN+rVV10": {"on_each_member's_sign": {"agree": 2, "disagree": 0}, "on_each_pair's_order": {"agree": 1, "disagree": 0}, "mean_difference": -0.255, "mean_absolute_difference_as_percent_of_the_mean_size": 15.8, "mean_absolute_difference_in_changes_between_members_as_percent_of_their_mean_size": 82.0}}}, {"quantity": "the saddle's energy from the gas, in eV", "methods_and_checks": ["Plane-wave PAW DFT on slabs in the DFT code, with no zero-point terms. A learned potential proposed the structures, r²SCAN+rVV10 converged them, and any other method is a single point on those. This sort of step hasn't been checked against measurements. Where 17 saddles from the same search were set against experiments, mostly for small molecules on silicon and metals, r²SCAN+rVV10's energy from the gas was off by 0.38 eV on average (70% of their mean size), and too low in 16. In a related check of 14 measured bonds of H, O, Cl and I atoms to metals, r²SCAN+rVV10 overbound by a mean 12% (28% in the four with a halogen), where RPBE erred by 5%. RPBE has no dispersion term, so can put a state that dispersion binds, as it does a large adsorbed molecule, far too high. The methods' agreement is therefore also counted without it."], "members": [{"member": "HBr", "note": "No path was found."}, {"member": "HCl", "note": "Its own record lists a doubt. Its path also pulls a cation from its site.", "r²SCAN+rVV10": 1.72, "rev-vdW-DF2": 1.73, "RPBE": 1.97}, {"member": "HF", "note": "Its own record lists a doubt.", "r²SCAN+rVV10": 1.19, "rev-vdW-DF2": 1.29, "RPBE": 1.64}], "agreement": {"margin": 0.03, "all methods but RPBE": {"on_each_member's_sign": {"agree": 2, "disagree": 0}, "on_each_pair's_order": {"agree": 1, "disagree": 0}}, "all methods": {"on_each_member's_sign": {"agree": 2, "disagree": 0}, "on_each_pair's_order": {"agree": 1, "disagree": 0}}, "rev-vdW-DF2 against r²SCAN+rVV10": {"on_each_member's_sign": {"agree": 2, "disagree": 0}, "on_each_pair's_order": {"agree": 1, "disagree": 0}, "mean_difference": 0.055, "mean_absolute_difference_as_percent_of_the_mean_size": 3.8, "mean_absolute_difference_in_changes_between_members_as_percent_of_their_mean_size": 17.0}, "RPBE against r²SCAN+rVV10": {"on_each_member's_sign": {"agree": 2, "disagree": 0}, "on_each_pair's_order": {"agree": 1, "disagree": 0}, "mean_difference": 0.35, "mean_absolute_difference_as_percent_of_the_mean_size": 24.1, "mean_absolute_difference_in_changes_between_members_as_percent_of_their_mean_size": 37.7}}}, {"quantity": "the reaction energy, in eV", "methods_and_checks": ["Plane-wave PAW DFT on slabs in the DFT code, with no zero-point terms. A learned potential proposed the structures, r²SCAN+rVV10 converged them, and any other method is a single point on those. This sort of step hasn't been checked against measurements. Where 17 saddles from the same search were set against experiments, mostly for small molecules on silicon and metals, r²SCAN+rVV10's energy from the gas was off by 0.38 eV on average (70% of their mean size), and too low in 16. In a related check of 14 measured bonds of H, O, Cl and I atoms to metals, r²SCAN+rVV10 overbound by a mean 12% (28% in the four with a halogen), where RPBE erred by 5%. RPBE has no dispersion term, so can put a state that dispersion binds, as it does a large adsorbed molecule, far too high. The methods' agreement is therefore also counted without it."], "members": [{"member": "HBr", "note": "Its own record lists a doubt.", "r²SCAN+rVV10": 0.11, "rev-vdW-DF2": 0.11, "RPBE": 0.18}, {"member": "HCl", "note": "Its own record lists a doubt. Its path also pulls a cation from its site. It's to the lowest product found, which is at another bond or site than the path. The path's own is +2.18 eV in r²SCAN+rVV10.", "r²SCAN+rVV10": 0.05, "rev-vdW-DF2": 0.05, "RPBE": 0.1}, {"member": "HF", "note": "Its own record lists a doubt.", "r²SCAN+rVV10": -0.11, "rev-vdW-DF2": -0.08, "RPBE": -0.23}], "agreement": {"margin": 0.03, "all methods but RPBE": {"on_each_member's_sign": {"agree": 3, "disagree": 0}, "on_each_pair's_order": {"agree": 3, "disagree": 0}}, "all methods": {"on_each_member's_sign": {"agree": 3, "disagree": 0}, "on_each_pair's_order": {"agree": 3, "disagree": 0}}, "rev-vdW-DF2 against r²SCAN+rVV10": {"on_each_member's_sign": {"agree": 3, "disagree": 0}, "on_each_pair's_order": {"agree": 3, "disagree": 0}, "mean_difference": 0.01, "mean_absolute_difference_as_percent_of_the_mean_size": 11.1, "mean_absolute_difference_in_changes_between_members_as_percent_of_their_mean_size": 13.6}, "RPBE against r²SCAN+rVV10": {"on_each_member's_sign": {"agree": 3, "disagree": 0}, "on_each_pair's_order": {"agree": 3, "disagree": 0}, "mean_difference": 0.0, "mean_absolute_difference_as_percent_of_the_mean_size": 88.9, "mean_absolute_difference_in_changes_between_members_as_percent_of_their_mean_size": 86.4}}}, {"quantity": "the adsorption energy, in eV", "methods_and_checks": ["Plane-wave PAW DFT on slabs in the DFT code, with no zero-point terms. A learned potential proposed the structures, r²SCAN+rVV10 converged them, and any other method is a single point on those. This sort of step hasn't been checked against measurements. Where 17 saddles from the same search were set against experiments, mostly for small molecules on silicon and metals, r²SCAN+rVV10's energy from the gas was off by 0.38 eV on average (70% of their mean size), and too low in 16. In a related check of 14 measured bonds of H, O, Cl and I atoms to metals, r²SCAN+rVV10 overbound by a mean 12% (28% in the four with a halogen), where RPBE erred by 5%. RPBE has no dispersion term, so can put a state that dispersion binds, as it does a large adsorbed molecule, far too high. The methods' agreement is therefore also counted without it."], "members": [{"member": "HCl", "note": "Its own record lists a doubt. Its path also pulls a cation from its site.", "r²SCAN+rVV10": -0.58, "rev-vdW-DF2": -0.53, "RPBE": -0.17}, {"member": "HF", "note": "Its own record lists a doubt.", "r²SCAN+rVV10": -0.68, "rev-vdW-DF2": -0.62, "RPBE": -0.35}], "agreement": {"margin": 0.03, "all methods but RPBE": {"on_each_member's_sign": {"agree": 2, "disagree": 0}, "on_each_pair's_order": {"agree": 1, "disagree": 0}}, "all methods": {"on_each_member's_sign": {"agree": 2, "disagree": 0}, "on_each_pair's_order": {"agree": 1, "disagree": 0}}, "rev-vdW-DF2 against r²SCAN+rVV10": {"on_each_member's_sign": {"agree": 2, "disagree": 0}, "on_each_pair's_order": {"agree": 1, "disagree": 0}, "mean_difference": 0.055, "mean_absolute_difference_as_percent_of_the_mean_size": 8.7, "mean_absolute_difference_in_changes_between_members_as_percent_of_their_mean_size": 10.0}, "RPBE against r²SCAN+rVV10": {"on_each_member's_sign": {"agree": 2, "disagree": 0}, "on_each_pair's_order": {"agree": 1, "disagree": 0}, "mean_difference": 0.37, "mean_absolute_difference_as_percent_of_the_mean_size": 58.7, "mean_absolute_difference_in_changes_between_members_as_percent_of_their_mean_size": 80.0}}}]}